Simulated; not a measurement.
{"formula": "C14H16O3S", "space_group": "P-1", "property": "electric field gradients and quadrupole couplings", "method": {"name": "r²SCAN+rVV10", "program": "dft", "known_error": "In our tests on 74 crystals, 83 quadrupole couplings of various elements lay typically 10% from the measured ones, and within 25% four times in five, though small ones can be far off."}, "notes": ["The gradients are for atoms at rest. Vzz is the tensor's principal value of largest size. A coupling is the size of eQVzz/h, for the isotope's tabulated quadrupole moment Q (Stone, IAEA, INDC(NDS)-0833, 2021). A site's number counts its element's sites in the structure's order.", "Our tests had no ²H. Where water or a CH₃, NH₃ or NH₄ group turns, a measured coupling is an average, and can be far smaller.", "The remaining notes are on the crystal's structure and ground state.", "In a crystal of molecules, the gap in r²SCAN+rVV10 was typically 35 to 45% narrower than by G₀W₀ in our tests."], "caution": "Some of these results are doubtful; see the notes after them.", "values": {"sites": {"C1": {"Vzz_1e21_V_per_m2": -3.11, "asymmetry": 0.86}, "C2": {"Vzz_1e21_V_per_m2": -1.25, "asymmetry": 0.91}, "C3": {"Vzz_1e21_V_per_m2": 4.02, "asymmetry": 0.72}, "C4": {"Vzz_1e21_V_per_m2": 2.64, "asymmetry": 0.13}, "C5": {"Vzz_1e21_V_per_m2": 1.16, "asymmetry": 0.92}, "C6": {"Vzz_1e21_V_per_m2": 2.16, "asymmetry": 0.43}, "C7": {"Vzz_1e21_V_per_m2": 0.37, "asymmetry": 0.18}, "C8": {"Vzz_1e21_V_per_m2": -3.53, "asymmetry": 0.77}, "C9": {"Vzz_1e21_V_per_m2": -0.65, "asymmetry": 0.45}, "C10": {"Vzz_1e21_V_per_m2": 2.26, "asymmetry": 0.2}, "C11": {"Vzz_1e21_V_per_m2": -0.46, "asymmetry": 0.89}, "C12": {"Vzz_1e21_V_per_m2": 2.35, "asymmetry": 0.1}, "C13": {"Vzz_1e21_V_per_m2": 2.7, "asymmetry": 0.2}, "C14": {"Vzz_1e21_V_per_m2": 2.43, "asymmetry": 0.28}, "H1": {"Vzz_1e21_V_per_m2": 2.74, "asymmetry": 0.02, "isotope": "2H", "quadrupole_coupling_size_MHz": 0.19, "highest_NQR_line_MHz": 0.143}, "H2": {"Vzz_1e21_V_per_m2": 2.81, "asymmetry": 0.02, "isotope": "2H", "quadrupole_coupling_size_MHz": 0.194, "highest_NQR_line_MHz": 0.147}, "H3": {"Vzz_1e21_V_per_m2": 2.85, "asymmetry": 0.03, "isotope": "2H", "quadrupole_coupling_size_MHz": 0.197, "highest_NQR_line_MHz": 0.149}, "H4": {"Vzz_1e21_V_per_m2": 2.49, "asymmetry": 0.12, "isotope": "2H", "quadrupole_coupling_size_MHz": 0.172, "highest_NQR_line_MHz": 0.134}, "H5": {"Vzz_1e21_V_per_m2": 2.8, "asymmetry": 0.01, "isotope": "2H", "quadrupole_coupling_size_MHz": 0.193, "highest_NQR_line_MHz": 0.146}, "H6": {"Vzz_1e21_V_per_m2": 2.8, "asymmetry": 0.03, "isotope": "2H", "quadrupole_coupling_size_MHz": 0.193, "highest_NQR_line_MHz": 0.146}, "H7": {"Vzz_1e21_V_per_m2": 2.7, "asymmetry": 0.03, "isotope": "2H", "quadrupole_coupling_size_MHz": 0.187, "highest_NQR_line_MHz": 0.141}, "H8": {"Vzz_1e21_V_per_m2": 2.7, "asymmetry": 0.04, "isotope": "2H", "quadrupole_coupling_size_MHz": 0.187, "highest_NQR_line_MHz": 0.142}, "H9": {"Vzz_1e21_V_per_m2": 2.88, "asymmetry": 0.08, "isotope": "2H", "quadrupole_coupling_size_MHz": 0.199, "highest_NQR_line_MHz": 0.153}, "H10": {"Vzz_1e21_V_per_m2": 2.78, "asymmetry": 0.03, "isotope": "2H", "quadrupole_coupling_size_MHz": 0.192, "highest_NQR_line_MHz": 0.145}, "H11": {"Vzz_1e21_V_per_m2": 2.89, "asymmetry": 0.07, "isotope": "2H", "quadrupole_coupling_size_MHz": 0.2, "highest_NQR_line_MHz": 0.153}, "H12": {"Vzz_1e21_V_per_m2": 2.82, "asymmetry": 0.01, "isotope": "2H", "quadrupole_coupling_size_MHz": 0.195, "highest_NQR_line_MHz": 0.147}, "H13": {"Vzz_1e21_V_per_m2": 2.73, "asymmetry": 0.04, "isotope": "2H", "quadrupole_coupling_size_MHz": 0.188, "highest_NQR_line_MHz": 0.143}, "H14": {"Vzz_1e21_V_per_m2": 2.72, "asymmetry": 0.02, "isotope": "2H", "quadrupole_coupling_size_MHz": 0.188, "highest_NQR_line_MHz": 0.142}, "H15": {"Vzz_1e21_V_per_m2": 2.73, "asymmetry": 0.01, "isotope": "2H", "quadrupole_coupling_size_MHz": 0.188, "highest_NQR_line_MHz": 0.142}, "H16": {"Vzz_1e21_V_per_m2": 2.86, "asymmetry": 0.05, "isotope": "2H", "quadrupole_coupling_size_MHz": 0.197, "highest_NQR_line_MHz": 0.151}, "O1": {"Vzz_1e21_V_per_m2": 14.3, "asymmetry": 0.38, "Vzz_axis": "at 36° to its shortest bond (to C)", "isotope": "17O", "quadrupole_coupling_size_MHz": 8.83, "highest_NQR_line_MHz": 2.58}, "O2": {"Vzz_1e21_V_per_m2": 12.2, "asymmetry": 0.14, "Vzz_axis": "at 45° to the line to its nearest atom, an H", "isotope": "17O", "quadrupole_coupling_size_MHz": 7.57, "highest_NQR_line_MHz": 2.26}, "O3": {"Vzz_1e21_V_per_m2": -13.3, "asymmetry": 0.32, "Vzz_axis": "at 87° to its shortest bond (to C)", "isotope": "17O", "quadrupole_coupling_size_MHz": 8.22, "highest_NQR_line_MHz": 2.42}, "S": {"Vzz_1e21_V_per_m2": -27.2, "asymmetry": 0.62, "isotope": "33S", "quadrupole_coupling_size_MHz": 45.6, "highest_NQR_line_MHz": 24.2}}}, "structure": {"cell": {"a": 5.061, "b": 7.713, "c": 16.481, "alpha": 97.39, "beta": 93.52, "gamma": 89.81}, "sites": [["C", "2i", 0.0346, 0.0754, 0.1427], ["C", "2i", 0.0351, 0.8732, 0.7794], ["C", "2i", 0.1199, 0.3062, 0.0528], ["C", "2i", 0.1712, 0.5503, 0.7098], ["C", "2i", 0.2247, 0.1507, 0.0922], ["C", "2i", 0.2416, 0.9901, 0.7642], ["C", "2i", 0.1933, 0.7146, 0.4957], ["C", "2i", 0.2798, 0.1072, 0.8361], ["C", "2i", 0.2443, 0.8467, 0.3645], ["C", "2i", 0.3977, 0.0048, 0.6988], ["C", "2i", 0.3657, 0.7276, 0.4242], ["C", "2i", 0.3817, 0.7471, 0.2207], ["C", "2i", 0.4121, 0.8635, 0.2938], ["C", "2i", 0.4656, 0.2405, 0.8458], ["H", "2i", 0.0475, 0.7984, 0.3415], ["H", "2i", 0.0039, 0.651, 0.4752], ["H", "2i", 0.1268, 0.4463, 0.6597], ["H", "2i", 0.1912, 0.578, 0.9818], ["H", "2i", 0.1489, 0.8444, 0.5267], ["H", "2i", 0.1966, 0.4948, 0.7673], ["H", "2i", 0.2149, 0.9769, 0.398], ["H", "2i", 0.2809, 0.0526, 0.0422], ["H", "2i", 0.2333, 0.6444, 0.2158], ["H", "2i", 0.353, 0.6163, 0.6989], ["H", "2i", 0.3733, 0.9135, 0.643], ["H", "2i", 0.2896, 0.6396, 0.541], ["H", "2i", 0.4059, 0.1936, 0.1284], ["H", "2i", 0.4377, 0.2218, 0.553], ["H", "2i", 0.3971, 0.5973, 0.3911], ["H", "2i", 0.4913, 0.3302, 0.9019], ["O", "2i", 0.1106, 0.0674, 0.8932], ["O", "2i", 0.1389, 0.6823, 0.9535], ["O", "2i", 0.2709, 0.4099, 0.0288], ["S", "2i", 0.1041, 0.2985, 0.2887]], "relaxed_in": "r²SCAN+rVV10", "starting_structure": "a measured one from the Crystallography Open Database"}, "ground_state": {"method": "r²SCAN+rVV10", "program": "dft", "energy_above_hull_meV_per_atom": 148, "magnetic_order": "none"}, "notes_on_the_results": {"notes": ["By Löwdin's projections, O1's p orbital along the axis of Vzz holds 1.28 electrons, and the two across it 1.68 each on average; O2's p orbital along the axis of Vzz holds 1.36 electrons, and the two across it 1.73 each on average; O3's p orbital along the axis of Vzz holds 1.81 electrons, and the two across it 1.49 each on average. These counts move charge from anions to cations, so they compare only between sites with like neighbours, and to about 0.03 electron. In our tests such counts followed large changes of a gradient, but not always those of about 10%.", "Where the asymmetry is near 1, Vzz's sign and axis say little.", "The remaining notes are on the crystal's structure and ground state.", "Its volume ends 9% smaller than in the measured structure from which it began. The calculation leaves out thermal and zero-point expansion."]}, "run_times": {"this_property": ["r²SCAN+rVV10 single point with electric field gradients (68 atoms, 64 k-points): 34 s on 16 vCPUs (Intel Xeon).", "r²SCAN+rVV10 single point (68 atoms, 64 k-points): 32 s on 16 vCPUs (AMD EPYC).", "Together these used 18 vCPU-minutes."]}}